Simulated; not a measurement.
{"series": "Capture at the levels of Hg_Mg in rock-salt MgO", "what_changes": "the charge", "about": "These values are gathered from the members' own records, and the series may have further members that aren't given here. A pair of members is compared in the methods that have both. The methods disagree on it if two put it in opposite orders, each by more than any stated margin, and it's otherwise too close to tell if one is within that margin. Signs are counted likewise. A percentage is null where the mean size is within the margin. Agreement between methods doesn't show that they're right.", "quantities": [{"quantity": "the level above the valence band, in eV", "methods_and_checks": ["DFT, in supercells of 120 to 224 sites, with the screened hybrid HSE06, r²SCAN with 1/ε∞ of exact exchange (DD-r²SCAN), the middle-range hybrid HISS and plain r²SCAN. Each has its own band edges and its own curves, along the line between the two charges' minima. A small v is a vacancy. HSE06's levels passed their lab check, missing 55 measured ones, mostly in Si, Ge and GaN, by 0.13 eV on average (10% of the gap), while HISS's and r²SCAN's failed it. HSE06's differences within a host missed by 0.14 eV, nearly their own mean size, its only three in oxides were about 0.4 eV too shallow, and no gate oxide or silicon nitride was checked."], "members": [{"member": "(+2/+1)", "note": "It's outside the gap in r²SCAN.", "HSE06": 0.5, "DD-r²SCAN": 1.41, "HISS": 0.92, "r²SCAN": -0.04}, {"member": "(+1/0)", "HSE06": 1.01, "DD-r²SCAN": 1.89, "HISS": 1.43, "r²SCAN": 0.48}, {"member": "(0/-1)", "HSE06": 5.65, "DD-r²SCAN": 6.88, "HISS": 6.5, "r²SCAN": 4.8}, {"member": "(-1/-2)", "HSE06": 5.86, "DD-r²SCAN": 7.09, "HISS": 6.65, "r²SCAN": 5.06}], "agreement": {"margin": 0.03, "all methods": {"on_each_member's_sign": {"agree": 3}, "on_each_pair's_order": {"agree": 6, "disagree": 0}}, "DD-r²SCAN against HSE06": {"on_each_member's_sign": {"agree": 4, "disagree": 0}, "on_each_pair's_order": {"agree": 6, "disagree": 0}, "mean_difference": 1.06, "mean_absolute_difference_as_percent_of_the_mean_size": 32.6, "mean_absolute_difference_in_changes_between_members_as_percent_of_their_mean_size": 6.6}, "HISS against HSE06": {"on_each_member's_sign": {"agree": 4, "disagree": 0}, "on_each_pair's_order": {"agree": 6, "disagree": 0}, "mean_difference": 0.62, "mean_absolute_difference_as_percent_of_the_mean_size": 19.0, "mean_absolute_difference_in_changes_between_members_as_percent_of_their_mean_size": 8.0}, "r²SCAN against HSE06": {"on_each_member's_sign": {"agree": 3}, "on_each_pair's_order": {"agree": 6, "disagree": 0}, "mean_difference": -0.68, "mean_absolute_difference_as_percent_of_the_mean_size": 20.9, "mean_absolute_difference_in_changes_between_members_as_percent_of_their_mean_size": 5.9}}}, {"quantity": "the mean of the two charges' relaxation energies, in eV", "methods_and_checks": ["DFT, in supercells of 120 to 224 sites, with the screened hybrid HSE06, r²SCAN with 1/ε∞ of exact exchange (DD-r²SCAN), the middle-range hybrid HISS and plain r²SCAN. Each has its own band edges and its own curves, along the line between the two charges' minima. A small v is a vacancy. These missed their lab check: 20 in HSE06, mostly in GaN, were too large by 0.17 eV on average (53% of their mean), as an offset and not a factor, though changes within a host were good to 28%."], "members": [{"member": "(+2/+1)", "note": "r²SCAN's rests on an extended curve.", "DD-r²SCAN": 1.11, "HISS": 1.12, "r²SCAN": 0.82}, {"member": "(+1/0)", "note": "r²SCAN's rests on an extended curve.", "HSE06": 1.05, "DD-r²SCAN": 1.17, "HISS": 1.2, "r²SCAN": 0.91}, {"member": "(0/-1)", "HSE06": 1.19, "DD-r²SCAN": 1.34, "HISS": 1.36, "r²SCAN": 1.16}, {"member": "(-1/-2)", "HSE06": 1.09, "DD-r²SCAN": 1.21, "HISS": 1.23, "r²SCAN": 1.05}]}, {"quantity": "the classical barrier to capturing an electron, in eV, where the level is in the gap and the curves give one under 2.5", "methods_and_checks": ["DFT, in supercells of 120 to 224 sites, with the screened hybrid HSE06, r²SCAN with 1/ε∞ of exact exchange (DD-r²SCAN), the middle-range hybrid HISS and plain r²SCAN. Each has its own band edges and its own curves, along the line between the two charges' minima. A small v is a vacancy. These missed their lab check: half of 16 in HSE06 were 0.12 to 2.3 eV where the measured activation energy is under 0.09, so a high one doesn't show that the real capture is slow."], "members": [{"member": "(+2/+1)", "note": "HSE06's is over 2.5."}, {"member": "(+1/0)", "note": "HSE06's is over 2.5."}, {"member": "(0/-1)", "note": "DD-r²SCAN's rests on an extended curve.", "HSE06": 0.02, "DD-r²SCAN": 0.04, "HISS": 0.0, "r²SCAN": 0.01}, {"member": "(-1/-2)", "HSE06": 0.04, "DD-r²SCAN": 0.03, "HISS": 0.0, "r²SCAN": 0.04}], "agreement": {"margin": 0.03, "all methods": {"on_each_member's_sign": {"agree": 0, "disagree": 0, "too_close_to_tell": 2}, "on_each_pair's_order": {"agree": 0, "disagree": 0}}, "DD-r²SCAN against HSE06": {"on_each_member's_sign": {"agree": 0, "disagree": 0, "too_close_to_tell": 2}, "on_each_pair's_order": {"agree": 0, "disagree": 0}, "mean_difference": 0.005, "mean_absolute_difference_as_percent_of_the_mean_size": null, "mean_absolute_difference_in_changes_between_members_as_percent_of_their_mean_size": null}, "HISS against HSE06": {"on_each_member's_sign": {"agree": 0, "disagree": 0, "too_close_to_tell": 2}, "on_each_pair's_order": {"agree": 0, "disagree": 0}, "mean_difference": -0.03, "mean_absolute_difference_as_percent_of_the_mean_size": null, "mean_absolute_difference_in_changes_between_members_as_percent_of_their_mean_size": null}, "r²SCAN against HSE06": {"on_each_member's_sign": {"disagree": 0}, "on_each_pair's_order": {"agree": 0, "disagree": 0}, "mean_difference": -0.005, "mean_absolute_difference_as_percent_of_the_mean_size": null, "mean_absolute_difference_in_changes_between_members_as_percent_of_their_mean_size": null}}}, {"quantity": "the classical barrier to capturing a hole, in eV, where the level is in the gap and the curves give one under 2.5", "methods_and_checks": ["DFT, in supercells of 120 to 224 sites, with the screened hybrid HSE06, r²SCAN with 1/ε∞ of exact exchange (DD-r²SCAN), the middle-range hybrid HISS and plain r²SCAN. Each has its own band edges and its own curves, along the line between the two charges' minima. A small v is a vacancy. These missed their lab check: half of 16 in HSE06 were 0.12 to 2.3 eV where the measured activation energy is under 0.09, so a high one doesn't show that the real capture is slow."], "members": [{"member": "(+2/+1)", "HSE06": 0.06, "DD-r²SCAN": 0.04, "HISS": 0.01}, {"member": "(+1/0)", "note": "HISS's and r²SCAN's rest on an extended curve.", "HSE06": 0.0, "HISS": 0.03, "r²SCAN": 0.04}, {"member": "(0/-1)", "note": "HSE06's is over 2.5."}, {"member": "(-1/-2)", "note": "HSE06's is over 2.5."}]}]}